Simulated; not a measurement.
{"what": "Modifying a surface, as before an etch: added Br, on bare Cu(111)", "coverage": "1 Br atom in the cell, which is 1.5 per nm², or 1/12 for each (1×1) cell of the unreconstructed face", "series": "The coverage changes, through 1, 3, 4, 6, 9 and 12 in the cell.", "method": "Plane-wave PAW DFT in our DFT code, with a smooth cutoff centred on 570 eV, a shifted 4×4 mesh, a dipole correction, and Gaussian smearing of 0.2 eV, extrapolated to zero. Slabs and gases were relaxed in r²SCAN+rVV10. RPBE and rev-vdW-DF2 are single points on the r²SCAN+rVV10 structures and lattice, and of those only rev-vdW-DF2 has dispersion. The cell keeps the untreated lattice, so a modified layer can be strained. Energies have no zero-point, thermal or spin–orbit terms, and none is a barrier. Each slab's energy had a search for lower electronic states, spin-polarised ones included. Each gas is the lowest of a few shapes, in each functional's own lowest spin, which needn't be the measured ground state.", "starting_surface": "Cu₆₀, over 65.9 Å². The slab was cut from the bulk crystal, with 5 atomic layers. The lowest 2 are held at the bulk's places.", "search": "Basin hopping with short anneals, on the learned potentials PET-MAD-XS and PET-MAD-S (1.6), which have no spin, tried 7,913 structures, with the added atoms on the surface, in its bonds and beneath it. The lowest structures with other added elements were also tried here, first on a learned potential. The surface's own atoms could move, but none was added or lost. A structure didn't count if a molecule had come off, if two like added atoms had bonded, if one lay among the held atoms, or if it stood over 6 Å above the starting top. DFT calculated 4 of them and relaxed 3, with PET-MAD-S choosing the optimiser's steps. DFT ranked them without spin, apart from the few that had a search for lower states. The lowest in this cell needn't be the real surface's form, nor one that it can reach.", "known_errors": "This kind's check against measurements passed for structures, and missed for energies and levels. In r²SCAN+rVV10, 25 bond lengths of adatoms on metals, Si and Ge were off by a mean 1.3% (0.03 Å), and the commonest site was right in all 30 layers, though for I on Ni(100) the lowest structure was a rebuilt one, and not the measured overlayer. It overbound H, O, Cl and I on metals by a mean 12% of the bond to the free atom (0.41 eV in 14 cases, against a mark of 8%), and by 28% in the four with a halogen. On those 14, rev-vdW-DF2 erred by 12% and RPBE by 5%. They take the lowest calculated coverage, which can be below the measured one. In r²SCAN+rVV10, eight changes of a work function, ionisation energy or electron affinity were off by a mean 38% (0.51 eV, against a mark of 25%), and 11 of 12 measured signs were right. The largest error was 87% (2.6 eV), for O on diamond, where the search found a rebuilt layer that the real surface needn't have. Against nine measured enthalpies of reactions among main-group gases, the bare electronic energies were off by a mean 2% (0.16 eV) in r²SCAN+rVV10, 8% in RPBE, 5% in rev-vdW-DF2 and 2% in HSE06. Against four of tungsten's fluorides, which also lack spin–orbit coupling, r²SCAN+rVV10 overbound by a mean 7% (0.9 eV). Removal energies haven't been checked against measurements, and aren't etch rates. They can jump by several eV between coverages, with how well the hole heals. Of about 1,600 whose remaining atoms another calculation also reached, a fifth were over 10% lower with the rest in its lowest known form. RPBE's removal energies can be far below the others'. In one test each on Si, TiN and HfO₂, relaxing the slabs in RPBE at its own volume raised them by 1, 5 and 19% (up to 0.65 eV), which closed under a fifth of that difference. A second search, twice as hard and from another seed, ended over 0.05 eV a cell above or below the first in 3 of 78 plain overlayers, and in 33 of 76 rebuilt layers. Those 33 differed by a median 3% of the mean reaction energy (0.04 eV), and four by over 10%. On the same structures and one k-point, VASP differed from our DFT code by a mean 0.7% in both 173 reaction energies (0.01 eV) and 100 removal energies (0.03 eV).", "lowest_structure_in_r²SCAN+rVV10": "The added atoms lie on the surface, and break none of its back bonds.", "reaction_energies_eV (negative is downhill)": [{"reaction": "1/2 Br₂(g) → Br(surface)", "mean_from_the_starting_surface": {"r²SCAN+rVV10": -2.17, "RPBE": -1.32, "rev-vdW-DF2": -1.79}, "methods_on_its_sign": "they agree"}, {"reaction": "Br(g) → Br(surface)", "mean_from_the_starting_surface": {"r²SCAN+rVV10": -3.34, "RPBE": -2.44, "rev-vdW-DF2": -3.04}, "methods_on_its_sign": "they agree"}, {"reaction": "HBr(g) → Br(surface) + 1/2 H₂(g)", "mean_from_the_starting_surface": {"r²SCAN+rVV10": -1.65, "RPBE": -0.85, "rev-vdW-DF2": -1.35}, "methods_on_its_sign": "they agree"}], "taking_off_an_atom": {"about": "The energy to take one atom of the surface into the gas, alone or with ligands from within 5 Å. PET-MAD-S ranked up to 12 unlike atoms that have enough within that reach, mostly with only their own and the nearest others, and DFT relaxed what the easiest of those left behind. That had no further search, so each value is an upper bound on its reaction's energy in this cell. A lone atom was taken from a modified site. Bonds and moves are net changes, since a like atom can drop into the hole. Only these products were tried.", "from_this_surface": [{"leaves_as": "Cu(g)", "its_unpaired_electrons_in_r²SCAN+rVV10": 1, "energy_eV": {"r²SCAN+rVV10": 4.84, "RPBE": 3.52, "rev-vdW-DF2": 4.16}, "methods_on_the_sign": "they agree", "bonds_cut": {"Cu–Cu": 9, "Cu–Br": 1}, "atoms_tried": 1, "largest_move_of_the_rest_Å": 0.81}, {"leaves_as": "CuBr(g)", "its_unpaired_electrons_in_r²SCAN+rVV10": 0, "energy_eV": {"r²SCAN+rVV10": 4.84, "RPBE": 3.0, "rev-vdW-DF2": 4.03}, "methods_on_the_sign": "they agree", "bonds_cut": {"Cu–Cu": 9, "Cu–Br": 3}, "its_ligands": "It had none of its 1 ligand, and took 1 from other atoms.", "atoms_tried": 3, "largest_move_of_the_rest_Å": 0.1}], "from_the_starting_surface": [{"leaves_as": "Cu(g)", "its_unpaired_electrons_in_r²SCAN+rVV10": 1, "energy_eV": {"r²SCAN+rVV10": 5.08, "RPBE": 3.77, "rev-vdW-DF2": 4.41}, "methods_on_the_sign": "they agree", "bonds_cut": {"Cu–Cu": 9}, "atoms_tried": 1, "largest_move_of_the_rest_Å": 0.04}]}, "the_modified_layer": {"about": "All in r²SCAN+rVV10, as means over each group. For the surface's own atoms, two numbers are the values before and after the modification. Bonds are judged by distance. A back bond joins two of the starting surface's atoms, other than H and terminal groups, and counts as broken once it's 25% longer or another atom has gone into it. ICOHP (more negative for a stronger covalent bond, and not a bond energy) and the bond order ICOBI come from our DFT code's own, still provisional projection, and compare only between bonds of the same elements. Bader's charges are left out where their basins are in doubt. Löwdin's depend on the projection, and show only trends.", "added_atoms": [{"atoms": "1 Br, bonded to 3 Cu, in an fcc hollow", "height_over_those_Å": 1.98, "Bader_charge_e": -0.45, "Löwdin_charge_e": -0.42, "Br–Cu": {"length_Å": 2.49, "ICOHP_eV": -1.17, "ICOBI": 0.17}}], "lowest_and_highest_added_atom_over_the_starting_top_Å": [2.02, 2.02], "mean_distance_to_the_nearest_like_added_atom_Å": {"Br": 8.72}, "the_surface's_atoms": [{"atoms": "3 Cu, bonded to 1 Br of the added atoms", "rise_Å": 0.04, "Bader_charge_e": [-0.03, 0.1], "change_of_Löwdin_charge_e": 0.14, "back_bonds_an_atom": {"before": 9.0, "kept": 9.0}, "kept_back_bonds": {"to": "Cu", "length_Å": [2.513, 2.537], "ICOHP_eV": [-0.86, -0.8], "ICOBI": [0.123, 0.113]}}], "broken_back_bonds_in_the_cell": 0}, "levels_eV": {"work_function_before_and_after": {"r²SCAN+rVV10": [4.95, 4.93], "RPBE": [4.66, 4.67], "rev-vdW-DF2": [5.06, 5.04]}, "its_change": {"r²SCAN+rVV10": -0.01, "RPBE": 0.01, "rev-vdW-DF2": -0.02}}, "other_structures": {"others_that_r²SCAN+rVV10_relaxed_to_within_0.01_to_0.2_eV_a_cell": 1, "some_with_other_sites_or_bonds (which needn't be the next lowest)": [{"r²SCAN+rVV10_energy_above_this_one_eV_a_cell": 0.0, "added_atoms": "1 Br bonded to 3 Cu, in an hcp hollow. Broken bonds of the surface's own: 0."}, {"r²SCAN+rVV10_energy_above_this_one_eV_a_cell": 0.16, "added_atoms": "1 Br bonded to 3 Cu. Broken bonds of the surface's own: 20. New ones: 20."}]}, "structure": {"about": "Relaxed in r²SCAN+rVV10, in Cartesian Å, and without its 36 deepest atoms.", "cell": [[8.721, 0.0, 0.0], [-4.36, 7.553, 0.0], [0.0, 0.0, 28.0]], "added": ["Br 2.18 6.29 12.22"], "others": ["Cu 1.43 4.99 10.24", "Cu 5.79 0.04 10.23", "Cu 3.68 6.29 10.23", "Cu -0.74 3.77 10.18", "Cu 1.45 2.50 10.18", "Cu 1.46 0.01 10.18", "Cu 5.81 2.53 10.18", "Cu -2.90 5.02 10.18", "Cu 3.62 1.26 10.18", "Cu -0.71 1.28 10.17", "Cu 3.65 3.75 10.17", "Cu -0.76 6.29 10.17", "Cu 0.73 3.79 8.17", "Cu 5.06 6.29 8.17", "Cu 5.09 1.23 8.17", "Cu 2.90 7.54 8.17", "Cu 0.73 6.29 8.17", "Cu 2.90 5.03 8.17", "Cu 0.72 1.25 8.14", "Cu 7.26 2.51 8.14", "Cu -1.45 7.55 8.14", "Cu 5.08 3.77 8.14", "Cu -1.45 5.03 8.14", "Cu 2.90 2.51 8.14"]}, "run_times": ["r²SCAN+rVV10 relaxation of the starting surface in our DFT code, with other functionals' single points (60 atoms): 831 s on 16 vCPUs (AMD EPYC).", "r²SCAN+rVV10 relaxations of a gas in our DFT code, with other functionals' single points, 6 runs (1 to 2 atoms): 29 to 625 s each on 8 vCPUs (AMD EPYC, Intel Xeon).", "relaxations with the treatment undone, on the learned potential PET-MAD-S (1.6): 23 s on 32 vCPUs (AMD EPYC).", "r²SCAN+rVV10 relaxations of the surfaces that products leave behind, in our DFT code, with other functionals' single points, 2 runs (59 atoms): 465 to 2,264 s each on 32 vCPUs (AMD EPYC).", "basin hopping on the learned potentials PET-MAD-XS and PET-MAD-S (1.6), 2 runs (61 atoms): 831 to 989 s each on 16 vCPUs (AMD EPYC).", "r²SCAN+rVV10 relaxations of a coverage's candidates in our DFT code, with other functionals' single points (61 atoms): 1,521 s on 32 vCPUs (AMD EPYC).", "relaxations with a learned potential, and not DFT (61 atoms): 1 s on one shared H100."]}